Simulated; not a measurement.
{"material": "P6₃/mmc Ti₂AlN(0001) on P-62m Pd₂Ge(11-21)", "family": "joints between two conductors", "design": {"substrate": "Pd2Ge", "film": "Ti2AlN", "fit": 1}, "method": "One abrupt interface between two stoichiometric slabs in vacuum, at 0 K, with the film strained to the substrate. Indices are on the axes of each space group's standard setting. Each crystal was relaxed beforehand in r²SCAN+rVV10 in VASP. The learned potential PET-MAD ranked its faces and endings, and with D3 chose the arrangement, and but for magnetic metals and some other magnets set the film's thinning and inner displacements and each slab's far face, which DFT holds as they are. r²SCAN+rVV10 in our DFT code (PAW, 480 eV, dipole correction) relaxed up to 6 Å on each side of the interface, and the same atoms of each slab alone, for up to three pairs of endings. The values are those of the pair with the highest work of separation less the cost of its two cuts, which is the potential's less what the bare slabs gain in DFT.", "check_against_measurements": {"summary": "The works were compared with published values for 30 pairs. The 6 pairs of solid elements, whose values rest on estimated surface energies, were 0.27 J/m² off (root mean square), but the 24 of a metal on a carbide, nitride or boride, mostly measured as liquid drops and then raised by 28% (the median by which the solid metals' calculated surface energies exceed their liquids' measured surface tensions), were 1.3 J/m² too high on average, and their differences hardly beat predicting none (1.15 against 1.26 J/m²). The work functions of 41 faces, nearly all of elements, were 0.31 eV off, and 0.11 eV too low on average. Works between other compounds, and the distance, are unchecked. About a fifth of the library was added after this comparison: most of its magnets, ordered alloys and semimetals, every crystal of over 24 atoms, and those with Pr, Nd or a noble gas.", "properties": {"work of separation": {"bar": "missed, with an error in a change of 1.18 J/m², against a bar of 0.45 and 1.44 for predicting no change", "least_change_taken_as_resolved": "1.45 J/m²"}, "contact potential": {"bar": "missed, with an error in a change of 0.41 eV, against a bar of 0.30 and 0.82 for predicting no change", "least_change_taken_as_resolved": "0.45 eV"}}}, "warnings": ["Nothing tests how far the two crystals would react in time, or whether this interface could be grown. Other faces, endings or oxygen contents can give very different values."], "substrate": {"formula": "Pd2Ge", "space_group": "P-62m", "lattice_lengths_A": [6.668, 6.668, 3.485], "face": "(11-21)", "cells_in_the_ending": 1, "outer_planes_before_relaxing": "Pd₂Ge₂, Pd₃ at 0.7 Å, PdGe at 1.2 Å, Pd₂Ge₂ at 2.5 Å", "on_the_relaxed_bare_face": "each element's outermost atom lies at a depth of 0.0 Å for Ge and 0.1 Å for Pd", "bare_work_function_eV": 4.94}, "film": {"formula": "Ti2AlN", "space_group": "P6_3/mmc", "lattice_lengths_A": [2.975, 2.975, 13.605], "face": "(0001)", "cells_in_the_ending": 1, "outer_planes_before_relaxing": "Ti, N at 1.2 Å, Ti at 2.3 Å", "on_the_relaxed_bare_face": "each element's outermost atom lies at a depth of 0.0 Å for Ti, 1.2 Å for N and 4.6 Å for Al", "note": "The lattice lengths are the unstrained crystal's, and the bare levels the strained film's.", "bare_work_function_eV": 4.89}, "fit": "15 cells of Ti₂AlN(0001) on 2 of Pd₂Ge(11-21), with [4-510] along [1-213], in 111.4 Å² and 210 atoms; the film is strained by +1.4% and −4.4% in the plane and +1.0% along its normal", "values": {"work_of_separation_J_per_m2": 4.33, "shortest_distance_across_A": 2.5, "contact_potential_eV": -0.05}, "standard_errors": {}, "definitions": {"work_of_separation_J_per_m2": "The energy to part the interface into two relaxed slabs, with the film still strained.", "shortest_distance_across_A": "The shortest distance between an atom of the substrate and one of the film.", "contact_potential_eV": "The film's work function less the substrate's, on the bare faces that join."}, "search": ["the learned potential PET-MAD, with D3's dispersion, relaxed 32 placings of 2 pairs of endings, and has a work of separation of 4.81 J/m² for this one", "Pd₂Ge ends, before relaxing and in one cell of its face, in Pd₂Ge₂, Pd₃ at 0.7 Å, PdGe at 1.2 Å, Pd₂Ge₂ at 2.5 Å", "Ti₂AlN ends, before relaxing and in one cell of its face, in Ti, N at 1.2 Å, Ti at 2.3 Å"], "other_endings": [], "bonding": "shortest distance across 2.50 Å (Ti–Ge, the film's atom first); contacts within 1.17 times their covalent radii and 0.7 Å of both atoms' shortest: Ti–Ge 12.6 per nm² at 2.50–3.00 Å, Ti–Pd 27.8 per nm² at 2.50–3.14 Å", "structure": {"cell_A": [[7.524, 0.0, 0.0], [2.682, 14.807, 0.0], [0.0, 0.0, 38.4]], "symbols": "Ge Pd Pd Pd Pd Pd Pd Ge Ge Ge Pd Pd Pd Pd Pd Pd Ge Ge Ge Pd Pd Pd Pd Pd Pd Ge Ge Ge Pd Pd Pd Pd Pd Pd Ge Ge Ge Pd Pd Pd Pd Pd Pd Ge Ge Ge Pd Pd Pd Pd Pd Pd Ge Ge Ge Pd Pd Pd Pd Pd Pd Ge Ge Ge Pd Pd Pd Pd Pd Pd Ge Ge Ge Pd Pd Pd Pd Pd Pd Ge Ge Ge Pd Pd Pd Pd Pd Pd Ge Ge Al Ti N Ti Al Ti N Ti Al Ti N Ti Al Ti N Ti Al Ti N Ti Al Ti N Ti Al Ti N Ti Al Ti N Ti Al Ti N Ti Al Ti N Ti Al Ti N Ti Al Ti N Ti Al Ti N Ti Al Ti N Ti Al Ti N Ti Al Ti N Ti Al Ti N Ti Al Ti N Ti Al Ti N Ti Al Ti N Ti Al Ti N Ti Al Ti N Ti Al Ti N Ti Al Ti N Ti Al Ti N Ti Al Ti N Ti Al Ti N Ti Al Ti N Ti Al Ti N Ti Al Ti N Ti", "substrate_atoms": 90, "positions_from_the_learned_potential_A": [[1.75, 6.91, 7.2], [3.29, 5.08, 7.41], [5.08, 2.94, 7.84], [7.86, 1.91, 7.77], [5.59, 0.02, 7.77], [8.15, 4.77, 8.3], [2.72, 0.24, 8.3], [5.58, 5.43, 8.2], [2.54, 2.88, 8.2], [6.2, 1.6, 9.58], [1.61, 7.09, 9.7], [3.4, 4.92, 10.15], [6.17, 4.05, 10.19], [3.79, 2.05, 10.19], [6.34, 6.85, 10.53], [1.0, 2.39, 10.53], [2.42, 0.1, 10.82], [8.34, 5.05, 10.82], [4.57, 3.54, 12.01], [6.17, 1.62, 12.07], [1.79, 6.86, 12.52], [4.55, 5.97, 12.57], [2.18, 3.99, 12.57], [3.41, 1.39, 12.95], [6.89, 4.3, 12.95], [0.82, 2.01, 13.15], [6.74, 6.95, 13.16], [2.97, 5.48, 14.46], [4.59, 3.58, 14.52], [6.42, 1.41, 14.95], [1.57, 0.5, 14.97], [8.11, 5.95, 14.96], [1.84, 3.32, 15.29], [5.25, 6.33, 15.28], [6.85, 3.87, 15.53], [3.86, 1.43, 15.5], [0.04, 0.02, 16.94], [2.79, 5.5, 17.07], [5.07, 3.46, 17.42], [7.71, 2.4, 17.51], [5.29, 0.75, 17.51], [7.6, 5.2, 17.62], [2.49, 0.57, 17.61], [5.07, 5.9, 17.77], [2.61, 3.1, 17.69], [3.1, 14.32, 7.2], [4.63, 12.48, 7.41], [6.42, 10.35, 7.84], [9.2, 9.31, 7.77], [6.93, 7.42, 7.77], [9.49, 12.18, 8.3], [4.06, 7.64, 8.3], [6.92, 12.83, 8.2], [3.89, 10.29, 8.2], [7.55, 9.0, 9.58], [2.95, 14.49, 9.7], [4.74, 12.33, 10.15], [7.51, 11.45, 10.19], [5.13, 9.45, 10.19], [7.68, 14.25, 10.53], [2.34, 9.8, 10.53], [3.76, 7.5, 10.82], [9.68, 12.45, 10.82], [5.91, 10.94, 12.01], [7.51, 9.02, 12.07], [3.13, 14.26, 12.52], [5.89, 13.37, 12.57], [3.52, 11.39, 12.57], [4.75, 8.79, 12.95], [8.23, 11.7, 12.95], [2.15, 9.41, 13.15], [8.09, 14.36, 13.13], [4.29, 12.89, 14.45], [5.86, 10.98, 14.52], [7.58, 8.76, 14.97], [2.8, 7.9, 14.98], [9.45, 13.37, 14.94], [3.06, 10.74, 15.3], [6.63, 13.68, 15.28], [8.08, 11.3, 15.51], [5.02, 8.91, 15.56], [8.64, 7.43, 16.98], [4.29, 12.87, 17.04], [5.98, 10.72, 17.45], [8.54, 9.85, 17.53], [6.27, 7.95, 17.5], [9.07, 12.69, 17.57], [3.41, 8.22, 17.65], [6.71, 13.2, 17.69], [3.38, 10.73, 17.78], [7.65, 6.89, 31.2], [7.14, 8.51, 28.96], [6.08, 7.19, 27.78], [7.7, 6.86, 26.6], [7.18, 8.49, 24.38], [7.72, 6.86, 22.16], [6.1, 7.21, 21.02], [7.18, 8.56, 19.81], [8.19, 9.85, 31.2], [7.68, 11.48, 28.96], [6.62, 10.15, 27.78], [8.24, 9.82, 26.6], [7.71, 11.46, 24.38], [8.24, 9.82, 22.15], [6.62, 10.15, 20.98], [7.65, 11.49, 19.77], [2.81, 7.87, 31.2], [2.31, 9.5, 28.96], [8.77, 8.18, 27.78], [2.86, 7.85, 26.6], [2.34, 9.48, 24.38], [2.86, 7.83, 22.15], [8.78, 8.16, 20.97], [2.32, 9.5, 19.86], [8.72, 12.81, 31.2], [8.22, 14.44, 28.96], [7.15, 13.11, 27.78], [8.77, 12.78, 26.6], [8.25, 14.42, 24.38], [8.77, 12.78, 22.14], [7.13, 13.11, 21.0], [8.19, 14.38, 19.82], [3.35, 10.83, 31.2], [2.84, 12.46, 28.96], [9.3, 11.14, 27.78], [3.4, 10.81, 26.6], [2.88, 12.44, 24.38], [3.4, 10.81, 22.17], [9.29, 11.15, 20.97], [2.85, 12.44, 19.81], [5.5, 8.86, 31.2], [4.99, 10.49, 28.96], [3.93, 9.17, 27.78], [5.55, 8.83, 26.6], [5.03, 10.47, 24.38], [5.56, 8.83, 22.17], [3.94, 9.16, 21.02], [4.98, 10.46, 19.84], [6.58, 0.96, 31.2], [6.07, 2.59, 28.96], [5.01, 1.27, 27.78], [6.63, 0.94, 26.6], [6.1, 2.57, 24.38], [6.62, 0.93, 22.13], [5.01, 1.26, 20.97], [6.07, 2.56, 19.76], [3.89, 13.8, 31.2], [0.7, 0.62, 28.96], [9.84, 14.1, 27.78], [3.94, 13.77, 26.6], [0.73, 0.6, 24.38], [3.92, 13.77, 22.15], [9.83, 14.1, 20.95], [0.69, 0.62, 19.77], [6.04, 11.82, 31.2], [5.53, 13.45, 28.96], [4.46, 12.13, 27.78], [6.09, 11.79, 26.6], [5.56, 13.43, 24.38], [6.09, 11.78, 22.15], [4.46, 12.11, 20.99], [5.48, 13.47, 19.87], [7.11, 3.92, 31.2], [6.61, 5.55, 28.96], [5.54, 4.23, 27.78], [7.16, 3.9, 26.6], [6.64, 5.53, 24.38], [7.16, 3.89, 22.15], [5.53, 4.22, 20.96], [6.59, 5.57, 19.9], [1.74, 1.95, 31.2], [1.23, 3.58, 28.96], [7.69, 2.26, 27.78], [1.79, 1.92, 26.6], [1.27, 3.56, 24.38], [1.78, 1.92, 22.15], [7.68, 2.25, 20.97], [1.21, 3.61, 19.83], [6.57, 14.78, 31.2], [3.38, 1.61, 28.96], [2.32, 0.28, 27.78], [6.62, 14.76, 26.6], [3.42, 1.58, 24.38], [6.61, 14.76, 22.15], [2.3, 0.31, 20.99], [3.4, 1.64, 19.83], [2.28, 4.91, 31.2], [1.77, 6.54, 28.96], [8.23, 5.22, 27.78], [2.33, 4.88, 26.6], [1.8, 6.52, 24.38], [2.33, 4.89, 22.15], [8.23, 5.23, 21.01], [1.77, 6.53, 19.75], [4.43, 2.94, 31.2], [3.92, 4.57, 28.96], [2.86, 3.24, 27.78], [4.48, 2.91, 26.6], [3.95, 4.55, 24.38], [4.48, 2.91, 22.14], [2.84, 3.25, 21.01], [3.89, 4.54, 19.77], [4.96, 5.9, 31.2], [4.46, 7.53, 28.96], [3.39, 6.21, 27.78], [5.01, 5.87, 26.6], [4.49, 7.51, 24.38], [5.0, 5.86, 22.16], [3.39, 6.2, 20.95], [4.49, 7.5, 19.87]], "relaxed_positions_A": [[1.75, 6.91, 7.2], [3.29, 5.08, 7.41], [5.08, 2.94, 7.84], [7.86, 1.91, 7.77], [5.59, 0.02, 7.77], [8.15, 4.77, 8.3], [2.72, 0.24, 8.3], [5.58, 5.43, 8.2], [2.54, 2.88, 8.2], [6.2, 1.6, 9.58], [1.61, 7.09, 9.7], [3.4, 4.92, 10.15], [6.17, 4.05, 10.19], [3.79, 2.05, 10.19], [6.34, 6.85, 10.53], [1.0, 2.39, 10.53], [2.42, 0.1, 10.82], [8.34, 5.05, 10.82], [4.57, 3.54, 12.01], [6.17, 1.62, 12.07], [1.79, 6.86, 12.52], [4.55, 5.97, 12.57], [2.18, 3.99, 12.57], [3.41, 1.39, 12.95], [6.89, 4.3, 12.95], [0.82, 2.02, 13.16], [6.74, 6.95, 13.16], [2.97, 5.47, 14.45], [4.61, 3.56, 14.51], [6.42, 1.39, 14.96], [1.59, 0.5, 14.96], [8.1, 5.93, 14.96], [1.86, 3.32, 15.3], [5.25, 6.29, 15.3], [6.87, 3.84, 15.52], [3.87, 1.43, 15.49], [0.01, -0.02, 16.94], [2.75, 5.48, 17.09], [5.1, 3.51, 17.44], [7.74, 2.38, 17.54], [5.28, 0.79, 17.55], [7.57, 5.17, 17.64], [2.48, 0.57, 17.65], [5.0, 5.93, 17.81], [2.65, 3.09, 17.71], [3.1, 14.32, 7.2], [4.63, 12.48, 7.41], [6.42, 10.35, 7.84], [9.2, 9.31, 7.77], [6.93, 7.42, 7.77], [9.49, 12.18, 8.3], [4.06, 7.64, 8.3], [6.92, 12.83, 8.2], [3.89, 10.29, 8.2], [7.55, 9.0, 9.58], [2.95, 14.49, 9.7], [4.74, 12.33, 10.15], [7.51, 11.45, 10.19], [5.13, 9.45, 10.19], [7.68, 14.25, 10.53], [2.34, 9.8, 10.53], [3.76, 7.5, 10.82], [9.68, 12.45, 10.82], [5.91, 10.94, 12.01], [7.51, 9.02, 12.07], [3.13, 14.26, 12.52], [5.89, 13.37, 12.57], [3.52, 11.39, 12.57], [4.75, 8.79, 12.95], [8.23, 11.7, 12.95], [2.16, 9.41, 13.15], [8.1, 14.36, 13.14], [4.31, 12.88, 14.47], [5.88, 10.96, 14.52], [7.61, 8.76, 14.99], [2.83, 7.9, 14.97], [9.45, 13.34, 14.93], [3.11, 10.73, 15.35], [6.64, 13.66, 15.31], [8.1, 11.28, 15.5], [5.05, 8.89, 15.56], [8.65, 7.42, 16.97], [4.28, 12.85, 17.18], [5.97, 10.7, 17.52], [8.52, 9.83, 17.58], [6.29, 7.91, 17.53], [9.03, 12.66, 17.59], [3.42, 8.21, 17.68], [6.7, 13.23, 17.74], [3.33, 10.71, 17.83], [7.67, 6.86, 31.27], [7.16, 8.49, 29.03], [6.1, 7.17, 27.85], [7.72, 6.84, 26.67], [7.2, 8.47, 24.45], [7.71, 6.85, 22.2], [6.1, 7.2, 21.05], [7.17, 8.57, 19.84], [8.21, 9.83, 31.27], [7.7, 11.45, 29.03], [6.63, 10.13, 27.85], [8.26, 9.8, 26.67], [7.73, 11.43, 24.45], [8.24, 9.82, 22.2], [6.62, 10.15, 21.02], [7.66, 11.48, 19.8], [2.83, 7.85, 31.27], [2.33, 9.48, 29.03], [8.78, 8.16, 27.85], [2.88, 7.82, 26.67], [2.36, 9.46, 24.45], [2.86, 7.82, 22.2], [8.77, 8.16, 21.02], [2.32, 9.49, 19.92], [8.74, 12.79, 31.27], [8.24, 14.42, 29.03], [7.17, 13.09, 27.85], [8.79, 12.76, 26.67], [8.27, 14.4, 24.45], [8.77, 12.77, 22.19], [7.12, 13.1, 21.05], [8.18, 14.37, 19.84], [3.37, 10.81, 31.27], [2.86, 12.44, 29.03], [9.32, 11.12, 27.85], [3.42, 10.79, 26.67], [2.9, 12.42, 24.45], [3.4, 10.8, 22.22], [9.3, 11.14, 21.01], [2.84, 12.45, 19.85], [5.52, 8.84, 31.27], [5.01, 10.47, 29.03], [3.95, 9.15, 27.85], [5.57, 8.81, 26.67], [5.05, 10.45, 24.45], [5.56, 8.83, 22.22], [3.94, 9.16, 21.07], [4.97, 10.46, 19.88], [6.6, 0.94, 31.27], [6.09, 2.57, 29.03], [5.02, 1.25, 27.85], [6.65, 0.91, 26.67], [6.12, 2.55, 24.45], [6.63, 0.92, 22.16], [5.01, 1.25, 21.0], [6.07, 2.57, 19.76], [3.91, 13.77, 31.27], [0.72, 0.6, 29.03], [9.86, 14.08, 27.85], [3.95, 13.75, 26.67], [0.75, 0.58, 24.45], [3.92, 13.76, 22.2], [9.83, 14.1, 20.98], [0.68, 0.62, 19.78], [6.06, 11.8, 31.27], [5.55, 13.43, 29.03], [4.48, 12.11, 27.85], [6.1, 11.77, 26.67], [5.58, 13.41, 24.45], [6.09, 11.78, 22.21], [4.46, 12.1, 21.03], [5.48, 13.46, 19.9], [7.13, 3.9, 31.27], [6.63, 5.53, 29.03], [5.56, 4.21, 27.85], [7.18, 3.88, 26.67], [6.66, 5.51, 24.45], [7.15, 3.88, 22.18], [5.53, 4.22, 20.99], [6.58, 5.58, 19.9], [1.76, 1.93, 31.27], [1.25, 3.56, 29.03], [7.71, 2.24, 27.85], [1.81, 1.9, 26.67], [1.29, 3.54, 24.45], [1.77, 1.92, 22.19], [7.69, 2.25, 20.99], [1.21, 3.61, 19.84], [6.59, 14.76, 31.27], [3.4, 1.58, 29.03], [2.34, 0.26, 27.85], [6.64, 14.73, 26.67], [3.44, 1.56, 24.45], [6.61, 14.76, 22.2], [2.31, 0.31, 21.01], [3.4, 1.65, 19.85], [2.3, 4.89, 31.27], [1.79, 6.52, 29.03], [8.25, 5.2, 27.85], [2.35, 4.86, 26.67], [1.82, 6.5, 24.45], [2.33, 4.88, 22.19], [8.23, 5.23, 21.02], [1.77, 6.54, 19.76], [4.45, 2.92, 31.27], [3.94, 4.55, 29.03], [2.87, 3.22, 27.85], [4.5, 2.89, 26.67], [3.97, 4.52, 24.45], [4.48, 2.9, 22.18], [2.83, 3.24, 21.04], [3.88, 4.54, 19.8], [4.98, 5.88, 31.27], [4.48, 7.51, 29.03], [3.41, 6.18, 27.85], [5.03, 5.85, 26.67], [4.51, 7.49, 24.45], [5.0, 5.85, 22.21], [3.38, 6.19, 20.99], [4.48, 7.52, 19.91]], "largest_force_eV_per_A": 0.022}, "run_times": ["structure search with the learned potential PET-MAD and D3 (210 atoms): 234 s on 16 vCPUs (Intel Xeon).", "r²SCAN+rVV10 relaxation of a slab in our DFT code, 3 runs (90 to 210 atoms): 117 to 1,227 s each on 16 vCPUs (Intel Xeon).", "r²SCAN+rVV10 single point of a slab in our DFT code, 3 runs (90 to 210 atoms): 148 to 484 s each on 16 vCPUs (Intel Xeon)."]}